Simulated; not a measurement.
{"film": "amorphous La₂Hf₂O₇", "guest": "Ga", "method": "Plane-wave PAW DFT in our DFT code, at Γ, in fixed periodic cells with one added atom of the guest. Many starts were proposed by a learned potential, and r²SCAN found every structure here, with a cutoff of 330 eV, coarse grids and a held total spin. Energies are single points at those structures, with a free spin and the program's search for lower electronic states, in r²SCAN, r²SCAN+rVV10 and PBEsol at 570 eV, and in HSE06 and DD-PBE0 at 510 eV. (The cutoffs are smooth, and the program's warnings quote their upper ends, 10% higher.) Another method may prefer another site, spin or path than r²SCAN's. DD-PBE0 is PBE0 with 1/ε∞ of exact exchange, here 0.24. A full shell with a wide gap was tested for a magnetic state only in r²SCAN. There is no spin–orbit coupling, and no thermal or zero-point term. A cell's highest filled and lowest empty Kohn–Sham levels are given where they lie at the guest, shifted for its images, which can put them outside the gap.", "cells": "The film is modelled by 6 periodic cells, with no surface, which were chosen from 8 for a low energy and a wide gap. First the learned potential PET-MAD-S 1.6 quenched them from the melt at a median rate of about 80 K/ps, with springs to keep hot anions from pairing. r²SCAN, in an earlier build of our DFT code, then aged each by keeping whichever of over 100 local disturbances lowered it, and r²SCAN+rVV10 relaxed it to zero stress. This record uses 2 of them.", "check_against_measurements": "We found no measured energy of solution or charge level to check these against. Ten ions' bonds in silica, two silicate glasses and As₂Se₃ were a mean of 3.7% from those in X-ray absorption, and mostly too long, which missed our mark of 3%. The measured ions have compensating charges nearby, which these lack, and six are in a glass of another composition.", "known_errors": "Cells scatter by a median 0.14 eV, and in 10 trials another seed's first search moved the stablest energy by a mean of 0.15 eV (each about 6% of a typical one), and at worst by 0.65 eV. In cells four times as large, 9 energies at charge +1 moved by a mean of 0.02 eV (about 1%), 16 at +2 by 0.10 eV (2%), and 10 at higher charges by 0.25 eV (5%), and at worst by 0.53 eV. About a tenth of charged sites have a potential that is centred away from the guest, and can be further off. VASP's r²SCAN, at the same structures, differed from 21 energies of solution by a mean of 0.04 eV (1.5%). A search twice as hard found a site over 0.1 eV lower for 16 of 81 charges, and ended that much higher for 3. Real films have rarer and deeper sites, and other defects, than a few small cells do, and their density may differ.", "film_alone": {"atoms_in_a_cell": {"Hf": 20, "La": 20, "O": 70}, "density_g_per_cm3": 7.73, "r²SCAN_permittivity_at_Γ_as_a_median_of_three_cells": {"static": 21.91, "optical": 4.13}, "gap_at_Γ_eV": {"r²SCAN": 4.1, "r²SCAN+rVV10": 4.03, "PBEsol": 3.6, "HSE06": 5.19, "DD-PBE0": 5.84}}, "definitions": "An energy of solution is that of moving one atom from its own crystal (orthorhombic (α) Ga, relaxed in each semilocal method on a dense mesh), or from the vacuum, to the lowest site found in a cell. Any electrons go to or from the middle of that method's gap. A real contact sets another Fermi level, and each eV higher adds the charge × 1 eV, so a negative energy needn't mean that the metal dissolves. A charge is the whole cell's, and needn't be the guest's oxidation state. Its images are corrected by Kumagai and Oba's scheme. Charges from 0 to +3 were tried. A learned potential relaxed over 100 starts in a cell, in its voids and its bonds, and at each charge r²SCAN relaxed the lowest few and some others. In cell 1 r²SCAN also started from low sites found there for Ni, Ir and Cu. In cell 2 r²SCAN also started from low sites found there for Mo, Ru and Co. The guest replaces no atom, so a slow reaction with the film could end lower. A charge has values only if r²SCAN leaves no loose electron, hole or spin in the film in at least half of the cells, though the film's own bonds may take up or give a pair of electrons. A level under 0 or over the gap lies in a band. Two of the film's atoms count as bonded up to 0.33 Å over their covalent radii's sum, unless both are Si, Ge, B or P and they share two or more N, O or C neighbours. A bond is listed as broken or made only if their distance also changes by over 0.5 Å, and a metal's contacts with metals, Si or Ge aren't listed.", "stablest_charge_at_mid-gap": {"r²SCAN": "+3", "r²SCAN+rVV10": "+3", "PBEsol": "+3", "HSE06": "+3", "DD-PBE0": "+3"}, "its_mean_energy_of_solution_eV": {"from_its_crystal": {"r²SCAN": -0.52, "r²SCAN+rVV10": -0.79, "PBEsol": -0.37}, "from_the_free_atom": {"r²SCAN": -3.35, "r²SCAN+rVV10": -3.82, "PBEsol": -3.44, "HSE06": -3.59, "DD-PBE0": -3.6}}, "references'_moments_μB": {"the_free_atom": 1.0}, "mean_charge_levels_over_the_valence_edge_eV": {"r²SCAN": {"+3/+1": 2.53, "+1/0": 3.27}, "r²SCAN+rVV10": {"+3/+1": 2.51, "+1/0": 3.25}, "PBEsol": {"+3/+1": 2.18, "+1/0": 2.91}, "HSE06": {"+3/+1": 3.27, "+1/0": 4.04}, "DD-PBE0": {"+3/+1": 3.6, "+1/0": 4.38}}, "methods_agree_on": {"the_stablest_charge": true, "the_sign_from_its_crystal": true, "the_sign_from_the_free_atom": true}, "by_charge": {"0": {"mean_from_its_crystal_eV": {"r²SCAN": 1.66, "r²SCAN+rVV10": 1.43, "PBEsol": 1.5}, "mean_from_the_free_atom_eV": {"r²SCAN": -1.18, "r²SCAN+rVV10": -1.6, "PBEsol": -1.57, "HSE06": -0.79, "DD-PBE0": -0.8}, "r²SCAN_lowest_sites": {"cell 1": {"from_its_crystal_eV": 1.65, "film's_bonds_changed": {"broken": {"La–O": 6}, "made": {"Hf–O": 1, "La–O": 5}}, "neighbours_Å": "O 1.99, O 2.02, La 3.09, La 3.19", "guest's_Bader_charge_e": 0.19, "cell's_moment_μB": 1.0, "guest's_Hirshfeld_moment_μB": 0.36, "highest_filled_level": {"over_the_film's_valence_edge_eV": 2.91, "share_on_the_guest": 0.43}, "lowest_empty_level": {"over_the_film's_valence_edge_eV": 3.95, "share_on_the_guest": 0.31}, "atoms_within_3.6_Å_of_the_guest_xyz": "O 0.84 -1.80 0.13; O -0.13 0.19 2.01; La 2.74 1.43 -0.05; La -2.44 -0.24 1.91; La -1.01 2.65 -1.46; O -3.16 -0.98 -0.18; La 1.09 -1.82 2.57; O 3.06 -0.57 1.20; La -0.44 -2.79 -1.78; O -1.69 -1.06 -2.90; O 3.13 -0.62 -1.61; Hf 2.91 -2.07 -0.19; O 1.36 3.16 -1.02; O -0.71 3.39 0.96"}, "cell 2": {"from_its_crystal_eV": 1.66, "film's_bonds_changed": {"broken": {"Hf–O": 2, "La–O": 5}, "made": {"Hf–O": 3, "La–O": 4}}, "neighbours_Å": "O 1.92, O 2.06, La 3.05, Hf 3.12", "guest's_Bader_charge_e": 0.2, "cell's_moment_μB": 1.0, "guest's_Hirshfeld_moment_μB": 0.32, "highest_filled_level": {"over_the_film's_valence_edge_eV": 2.17, "share_on_the_guest": 0.38}, "lowest_empty_level": {"over_the_film's_valence_edge_eV": 3.27, "share_on_the_guest": 0.34}, "atoms_within_3.6_Å_of_the_guest_xyz": "O -0.84 1.67 0.44; O 0.86 -0.09 1.86; Hf 1.97 1.62 1.52; O -1.79 1.12 -2.12; Hf -2.80 1.07 -0.32; O 0.00 -2.93 0.77; La -1.64 -2.41 -0.90; Hf 1.77 -0.73 -2.46; O 2.62 -1.74 -0.95; La 0.00 2.94 -1.48; La 2.31 -2.01 1.30; O 1.88 2.75 -0.02; O 0.00 -1.77 -2.89; O 3.32 0.40 0.67; La -1.00 -1.69 2.81; O -3.17 -0.06 1.57"}}}, "+1": {"mean_from_its_crystal_eV": {"r²SCAN": 0.44, "r²SCAN+rVV10": 0.2, "PBEsol": 0.39}, "mean_from_the_free_atom_eV": {"r²SCAN": -2.4, "r²SCAN+rVV10": -2.83, "PBEsol": -2.68, "HSE06": -2.23, "DD-PBE0": -2.25}, "r²SCAN_lowest_sites": {"cell 1": {"from_its_crystal_eV": 0.29, "charge_correction_in_that_eV": 0.07, "film's_bonds_changed": {"broken": {"Hf–O": 1, "La–O": 8}, "made": {"Hf–O": 1, "La–O": 6}}, "neighbours_Å": "O 1.97, O 2.05, O 2.28, La 3.22", "guest's_Bader_charge_e": 0.71, "cell's_moment_μB": 0, "highest_filled_level": {"over_the_film's_valence_edge_eV": 1.22, "share_on_the_guest": 0.47}, "atoms_within_3.6_Å_of_the_guest_xyz": "O 0.58 1.73 -0.74; O -1.63 0.01 -1.25; O -1.54 1.16 1.21; Hf -2.88 -0.36 0.24; O 2.96 0.11 -0.12; O -1.95 -2.01 1.01; O 1.46 0.69 2.58; La 0.68 -3.05 -0.80; La 0.76 2.71 1.61; La -0.79 1.46 -2.89; Hf 2.58 1.76 -1.27; Hf 2.92 -0.40 1.85"}, "cell 2": {"from_its_crystal_eV": 0.58, "charge_correction_in_that_eV": -0.01, "film's_bonds_changed": {"broken": {"Hf–O": 2, "La–O": 17}, "made": {"Hf–O": 1, "La–O": 18}}, "neighbours_Å": "O 1.94, O 1.96, O 2.19, Hf 3.04, La 3.25", "guest's_Bader_charge_e": 0.79, "cell's_moment_μB": 0, "highest_filled_level": {"over_the_film's_valence_edge_eV": 1.56, "share_on_the_guest": 0.36}, "atoms_within_3.6_Å_of_the_guest_xyz": "O -1.94 -0.05 0.07; O 0.50 0.92 1.66; O 0.75 1.60 -1.30; O 2.72 -0.34 -0.28; Hf 0.88 -0.89 2.63; Hf 1.77 -2.42 -0.48; Hf 2.25 0.34 -2.11; O -1.11 -1.43 2.54; O 1.39 -1.63 -2.36; La -1.04 -1.81 -2.50; O 1.48 -2.48 1.57; O -1.39 0.66 -2.94; O -0.18 -3.24 -0.71; Hf -2.84 -0.31 1.90; Hf -0.96 2.55 -2.22"}}}, "+2": {"mean_from_its_crystal_eV": {"r²SCAN": 0.46, "r²SCAN+rVV10": 0.2, "PBEsol": 0.53}, "mean_from_the_free_atom_eV": {"r²SCAN": -2.38, "r²SCAN+rVV10": -2.83, "PBEsol": -2.53, "HSE06": -2.38, "DD-PBE0": -2.39}, "r²SCAN_lowest_sites": {"cell 1": {"from_its_crystal_eV": 0.45, "charge_correction_in_that_eV": 0.29, "film's_bonds_changed": {"broken": {"La–O": 2}, "made": {"La–O": 3}}, "neighbours_Å": "O 1.89, O 1.97, O 2.05, O 2.05, La 3.32", "guest's_Bader_charge_e": 1.33, "cell's_moment_μB": 1.0, "guest's_Hirshfeld_moment_μB": 0.39, "highest_filled_level": {"over_the_film's_valence_edge_eV": 1.66, "share_on_the_guest": 0.4}, "lowest_empty_level": {"over_the_film's_valence_edge_eV": 3.1, "share_on_the_guest": 0.33}, "atoms_within_3.6_Å_of_the_guest_xyz": "O 0.67 1.52 -0.90; O -1.50 0.87 0.93; O -1.45 -0.33 -1.41; O 1.13 0.06 1.71; Hf -2.84 -0.67 -0.02; O -1.81 -2.32 0.72; La 0.97 2.57 1.43; O 3.22 0.14 -0.34; La 0.58 -3.10 -1.05; Hf 2.91 -0.88 1.38; La -0.74 1.14 -3.14; Hf 2.65 1.63 -1.53"}, "cell 2": {"from_its_crystal_eV": 0.47, "charge_correction_in_that_eV": 0.15, "film's_bonds_changed": {"broken": {"Hf–O": 2, "La–O": 17}, "made": {"Hf–O": 1, "La–O": 17}}, "neighbours_Å": "O 1.87, O 1.89, O 1.94", "guest's_Bader_charge_e": 1.28, "cell's_moment_μB": 1.0, "guest's_Hirshfeld_moment_μB": 0.35, "highest_filled_level": {"over_the_film's_valence_edge_eV": 1.52, "share_on_the_guest": 0.35}, "lowest_empty_level": {"over_the_film's_valence_edge_eV": 2.83, "share_on_the_guest": 0.33}, "atoms_within_3.6_Å_of_the_guest_xyz": "O 0.53 0.71 1.65; O -1.85 -0.34 0.01; O 0.66 1.30 -1.27; O 2.56 -0.59 -0.29; Hf 0.87 -1.10 2.65; Hf 2.25 0.13 -2.17; O -1.11 -1.63 2.53; O 1.30 -1.80 -2.35; Hf 1.78 -2.67 -0.52; O -1.42 0.45 -2.98; O 1.42 -2.66 1.50; Hf -1.00 2.36 -2.26; Hf -2.84 -0.53 1.87; La -1.10 -2.03 -2.58; O -0.20 -3.42 -0.75; O -2.48 2.40 -0.84"}}}, "+3": {"mean_from_its_crystal_eV": {"r²SCAN": -0.52, "r²SCAN+rVV10": -0.79, "PBEsol": -0.37}, "mean_from_the_free_atom_eV": {"r²SCAN": -3.35, "r²SCAN+rVV10": -3.82, "PBEsol": -3.44, "HSE06": -3.59, "DD-PBE0": -3.6}, "r²SCAN_lowest_sites": {"cell 1": {"from_its_crystal_eV": -0.86, "charge_correction_in_that_eV": 0.5, "film's_bonds_changed": {"broken": {"Hf–O": 1, "La–O": 2}, "made": {"La–O": 2}}, "neighbours_Å": "O 1.80, O 1.83, O 1.86, O 1.86", "guest's_Bader_charge_e": 1.86, "cell's_moment_μB": 0, "atoms_within_3.6_Å_of_the_guest_xyz": "O -1.71 0.56 0.03; O 1.27 1.30 0.19; O 0.67 -0.94 1.45; O -0.07 -1.15 -1.46; Hf 2.51 0.22 1.68; La 1.51 -2.62 -0.42; La -0.42 3.16 0.12; La -2.39 -0.74 -2.16; O -0.07 2.74 -2.26"}, "cell 2": {"from_its_crystal_eV": -0.18, "charge_correction_in_that_eV": 0.53, "film's_bonds_changed": {"broken": {"Hf–O": 1, "La–O": 12}, "made": {"La–O": 14}}, "neighbours_Å": "O 1.75, O 1.85, O 1.86, O 1.90", "guest's_Bader_charge_e": 1.87, "cell's_moment_μB": 0, "atoms_within_3.6_Å_of_the_guest_xyz": "O -1.22 -1.12 0.59; O -0.17 1.07 -1.50; O 0.87 1.10 1.23; O 1.38 -1.04 -0.77; La 2.25 1.43 -1.24; O -2.96 1.15 -0.34; La 0.17 -0.90 -3.13; La 0.97 -3.02 0.89; O -2.24 -0.62 -2.46; Hf -2.16 1.41 -2.20; La -2.86 0.12 1.91; Hf 2.21 0.45 2.69; O 1.39 -1.53 2.87"}}}}, "run_times": ["the guest's starting places, by geometry alone, 2 runs: 10 to 14 s each on 4 vCPUs (AMD EPYC 9755).", "relaxations with a learned potential, and not DFT, 16 runs (111 atoms): 7 to 18 s each on one shared H100.", "relaxations at each charge, in r²SCAN at the searches' cutoff, in our DFT code, 2 runs (111 atoms): 107 to 117 s each on one H100.", "relaxations at each charge, in r²SCAN at the searches' cutoff, in our DFT code, 9 runs (111 atoms): 374 to 3,433 s each on 4 vCPUs (AMD EPYC 9755).", "single points in r²SCAN, then r²SCAN+rVV10, then PBEsol, with the search for lower states, in our DFT code, 10 runs (110 to 111 atoms): 232 to 937 s each on 8 vCPUs (AMD EPYC 9755, Intel Xeon).", "single points in HSE06, then DD-PBE0, with the search for lower states, in our DFT code, 10 runs (110 to 111 atoms): 18 to 58 s each on one H100.", "relaxations of the film with the guest taken out, in r²SCAN at the searches' cutoff, in our DFT code, 4 runs (110 atoms): 520 to 1,273 s each on 4 vCPUs (AMD EPYC 9755).", "single points in r²SCAN, with the search for lower states, in our DFT code, 4 runs (110 atoms): 126 to 698 s each on 8 vCPUs (AMD EPYC 9755).", "the free atom in r²SCAN, in our DFT code (1 atoms): 166 s on 8 vCPUs (AMD EPYC).", "the free atom in r²SCAN+rVV10, in our DFT code (1 atoms): 173 s on 8 vCPUs (AMD EPYC).", "the free atom in PBEsol, in our DFT code (1 atoms): 154 s on 8 vCPUs (AMD EPYC).", "the free atom in HSE06, in our DFT code (1 atoms): 164 s on 8 vCPUs (AMD EPYC).", "the free atom in DD-PBE0, in our DFT code (1 atoms): 156 s on 8 vCPUs (AMD EPYC).", "the guest's own crystal, relaxed in r²SCAN, in our DFT code (4 atoms): 36 s on 8 vCPUs (AMD EPYC).", "the guest's own crystal, relaxed in r²SCAN+rVV10, in our DFT code (4 atoms): 31 s on 8 vCPUs (AMD EPYC).", "the guest's own crystal, relaxed in PBEsol, in our DFT code (4 atoms): 22 s on 8 vCPUs (AMD EPYC)."]}